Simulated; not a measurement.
{"material": "amorphous Zn₅₅In₄₅ oxide", "family": "amorphous oxide semiconductors", "design": {"base": "Zn", "second": "In", "second_percent": 45, "third": null, "third_percent": 0, "fourth": null, "fourth_percent": 0}, "nominal_atomic_percent": {"In": 20.22, "O": 55.06, "Zn": 24.72}, "method": "One cell of this glass, which learned potentials quenched from the melt and DFT then relaxed. One cell's values scatter about the glass's. Springs kept the hot anions from pairing. So fast a quench leaves more disorder than a real glass has, and the composition may really crystallise or unmix. VASP then calculated the cells in r²SCAN+rVV10 at one k-point, without spin. A cell counts as relaxed if no force is over 0.15 eV/Å. A learned potential proposes how the ions follow a strain or a field, and directions in which it slides are pinned. That can leave one cell's modulus a fifth too high. The moduli are Voigt's averages, an upper bound. Neighbours are counted within 1.32 times the cation's usual distance to its three nearest anions, and their means are over the cations. The mean bond length averages each kind of bond's median. The formation energy is from the elements' crystals and molecules, whose runs had their own cutoff and k-meshes, with no correction. The electrons' responses are plain r²SCAN's. ε∞ is from our DFT code, by perturbation theory on a 3×3×3 mesh, with the cells as VASP had relaxed them. The ions' part of κ is VASP's, with Born charges from a finite field at one k-point. The spectrum is VASP's, of independent electrons on a 3×3×3 mesh, with the empty bands raised by HSE06's shift. Tauc's line is fitted where α is 30,000 to 200,000 per cm, and no gap is given where it ends well below the cells' lowest transitions. The index is at 633 nm, from our DFT code's ε∞, with that spectrum's dispersion.", "check_against_measurements": {"summary": "Against measurements on dense films and bulk glasses of oxides and oxynitrides, this method's mean error, and its root-mean-square error in a change, were: density 1% low and 5% (45 cases); Young's modulus 18% low and 21% (29 cases); index 1% high and 3% (34 cases); dielectric constant κ 3% low and 37% (76 cases); Tauc gap 13% low and 23% (31 cases, and 1 with no value). Over amorphous materials of all sorts, they were 1% high and 2% for 50 bond lengths, and 1% high and 13% for 53 coordination numbers. No formation energy or thermal conductivity was compared. Those cases had ε∞ from VASP's finite field at one k-point, so the index and κ with our DFT code's ε∞ haven't been compared with measurements.", "properties": {"density": {"bar": "met", "least_change_taken_as_resolved": "12%"}, "Young's modulus": {"bar": "missed, with an error in a change of 21% (23% among films), against a bar of 11% and 64% for predicting no change", "least_change_taken_as_resolved": "26%"}, "refractive index": {"bar": "missed, with an error in a change of 4.1% among films, against a bar of 3.5% and 19% for predicting no change", "least_change_taken_as_resolved": "7%"}, "dielectric constant κ": {"bar": "missed, with an error in a change of 37% (45% among films), against a bar of 15% and 90% for predicting no change", "least_change_taken_as_resolved": "57%"}, "mean bond length": {"bar": "missed, with an error in a change of 2.7% among films, against a bar of 2% and 22% for predicting no change", "least_change_taken_as_resolved": "4%"}, "mean coordination number": {"bar": "missed, with an error in a change of 13% (15% among films), against a bar of 10% and 69% for predicting no change", "least_change_taken_as_resolved": "17%"}}}, "atoms_in_the_cell": {"In": 20, "O": 55, "Zn": 25}, "density_g_per_cm3": 6.188, "youngs_modulus_gpa": 85.543, "mean_coordination": 4.8, "mean_bond_length_angstrom": 2.072, "formation_energy_ev_per_atom": -1.618, "static_dielectric_constant": 14.864, "refractive_index": 2.219, "bulk_modulus_gpa": 95.962, "shear_modulus_gpa": 31.649, "electronic_dielectric_constant": 4.497, "hse06_gap_between_levels_at_gamma_ev": 1.927, "failures": [], "structure_from_the_learned_potential": {"cubic_cell_side_angstrom": 10.951, "positions_angstrom": {"In": [[6.575, 1.09, 8.872], [3.299, 8.381, 0.435], [3.615, 3.68, 4.768], [8.892, 0.547, 3.023], [4.313, 5.522, 10.182], [9.369, 2.135, 8.506], [0.647, 7.579, 9.46], [6.34, 2.746, 3.389], [8.83, 10.824, 10.614], [7.191, 3.692, 0.162], [0.578, 9.136, 3.329], [9.571, 3.896, 2.283], [6.409, 8.499, 10.005], [3.637, 2.871, 1.007], [8.603, 8.244, 4.141], [1.385, 1.953, 3.03], [1.112, 10.596, 8.543], [8.907, 7.303, 1.118], [5.559, 6.419, 5.182], [5.788, 9.049, 3.17]], "O": [[4.565, 7.962, 6.47], [1.656, 10.779, 2.628], [10.803, 3.84, 9.442], [10.71, 6.612, 0.079], [9.926, 6.312, 8.356], [6.66, 10.594, 10.452], [9.787, 9.955, 4.156], [1.949, 7.122, 7.843], [0.528, 4.517, 1.703], [5.581, 0.116, 7.041], [4.624, 1.624, 9.408], [2.789, 10.084, 7.32], [8.515, 8.611, 10.495], [2.765, 3.838, 10.275], [3.471, 5.738, 5.133], [7.507, 4.872, 9.431], [7.257, 8.315, 8.021], [2.285, 1.646, 5.008], [4.386, 9.104, 9.486], [10.827, 8.999, 7.979], [2.008, 7.799, 2.21], [0.651, 5.529, 6.064], [9.052, 4.49, 4.185], [8.561, 5.183, 0.935], [10.412, 2.785, 6.779], [7.351, 7.512, 2.481], [5.258, 4.307, 0.751], [7.362, 2.597, 7.546], [7.876, 1.692, 4.601], [1.776, 1.714, 0.805], [7.006, 5.633, 6.404], [5.323, 7.102, 0.262], [2.488, 6.583, 10.555], [1.548, 9.443, 10.395], [1.621, 8.264, 4.947], [2.828, 3.441, 2.875], [1.958, 1.565, 8.375], [9.524, 7.411, 5.806], [2.776, 3.65, 6.8], [10.335, 2.141, 3.374], [8.473, 0.112, 8.358], [7.837, 2.626, 1.936], [5.139, 2.272, 5.115], [4.736, 7.257, 3.321], [9.98, 10.692, 1.355], [6.746, 8.459, 4.999], [10.22, 7.404, 2.863], [5.668, 4.7, 3.635], [4.262, 10.199, 4.364], [4.491, 9.709, 1.504], [4.682, 4.789, 8.328], [8.083, 1.996, 10.213], [10.686, 0.8, 9.727], [7.097, 10.554, 2.535], [4.862, 1.541, 2.094]], "Zn": [[0.876, 10.885, 0.704], [8.306, 6.704, 7.27], [6.098, 9.193, 6.674], [3.521, 8.161, 8.077], [10.108, 5.765, 4.938], [2.541, 5.565, 6.843], [9.335, 5.306, 9.926], [2.864, 7.04, 3.816], [5.789, 6.035, 2.114], [10.847, 4.69, 7.605], [9.384, 2.826, 5.13], [0.475, 7.64, 6.458], [1.164, 4.868, 10.822], [8.946, 9.221, 8.114], [3.98, 0.742, 5.568], [3.214, 9.116, 5.603], [3.627, 3.071, 8.489], [4.026, 10.935, 8.579], [3.572, 10.949, 2.703], [6.708, 1.484, 6.083], [5.888, 0.219, 1.123], [6.535, 4.419, 7.813], [1.392, 2.279, 6.611], [1.134, 2.338, 10.003], [0.739, 6.404, 1.889]]}}, "structure_relaxed_by_dft": {"cubic_cell_side_angstrom": 10.889, "positions_angstrom": {"In": [[6.531, 1.078, 8.84], [3.281, 8.336, 0.454], [3.602, 3.661, 4.703], [8.853, 0.566, 3.01], [4.295, 5.494, 10.102], [9.317, 2.118, 8.457], [0.62, 7.534, 9.415], [6.309, 2.721, 3.374], [8.796, 10.732, 10.56], [7.146, 3.658, 0.155], [0.581, 9.115, 3.32], [9.497, 3.878, 2.27], [6.391, 8.419, 9.96], [3.648, 2.809, 0.922], [8.54, 8.27, 4.16], [1.376, 1.994, 2.959], [1.092, 10.531, 8.471], [8.876, 7.267, 1.158], [5.531, 6.382, 5.135], [5.745, 9.008, 3.156]], "O": [[4.534, 7.874, 6.45], [1.652, 10.745, 2.619], [10.706, 3.811, 9.375], [10.655, 6.571, 0.117], [9.879, 6.276, 8.32], [6.636, 10.503, 10.387], [9.759, 9.948, 4.183], [1.922, 7.048, 7.821], [0.529, 4.446, 1.692], [5.523, 0.131, 7.053], [4.591, 1.64, 9.448], [2.785, 10.019, 7.286], [8.508, 8.538, 10.434], [2.741, 3.822, 10.172], [3.448, 5.699, 5.093], [7.436, 4.863, 9.374], [7.195, 8.231, 7.988], [2.27, 1.645, 4.93], [4.362, 9.038, 9.462], [10.766, 8.943, 7.925], [1.974, 7.78, 2.192], [0.633, 5.495, 5.962], [8.974, 4.508, 4.149], [8.481, 5.165, 0.94], [10.346, 2.771, 6.737], [7.317, 7.487, 2.497], [5.226, 4.265, 0.72], [7.323, 2.583, 7.518], [7.836, 1.683, 4.579], [1.785, 1.691, 0.766], [6.977, 5.568, 6.322], [5.307, 7.047, 0.277], [2.479, 6.541, 10.514], [1.544, 9.378, 10.321], [1.605, 8.22, 4.925], [2.855, 3.439, 2.793], [1.949, 1.549, 8.305], [9.442, 7.411, 5.807], [2.762, 3.614, 6.732], [10.277, 2.148, 3.346], [8.42, 0.105, 8.272], [7.8, 2.576, 1.914], [5.114, 2.261, 5.106], [4.697, 7.222, 3.286], [9.938, 10.56, 1.378], [6.685, 8.446, 4.996], [10.176, 7.31, 2.946], [5.654, 4.672, 3.603], [4.255, 10.152, 4.368], [4.464, 9.675, 1.503], [4.645, 4.778, 8.243], [8.045, 1.965, 10.169], [10.62, 0.772, 9.683], [7.085, 10.483, 2.519], [4.86, 1.537, 2.085]], "Zn": [[0.885, 10.802, 0.693], [8.252, 6.633, 7.23], [6.03, 9.145, 6.673], [3.492, 8.095, 8.048], [10.087, 5.847, 4.759], [2.516, 5.524, 6.796], [9.267, 5.282, 9.887], [2.831, 6.988, 3.787], [5.757, 5.993, 2.084], [10.757, 4.674, 7.512], [9.316, 2.865, 5.105], [0.46, 7.592, 6.423], [1.168, 4.853, 10.754], [8.883, 9.151, 8.029], [3.941, 0.746, 5.593], [3.203, 9.048, 5.574], [3.594, 3.044, 8.417], [3.981, 10.866, 8.608], [3.564, 0.042, 2.72], [6.674, 1.463, 6.058], [5.871, 0.22, 1.106], [6.491, 4.384, 7.744], [1.366, 2.264, 6.527], [1.112, 2.336, 9.929], [0.758, 6.332, 1.914]]}}, "run_times": ["r²SCAN response to a field in our DFT code, 4 runs (98 to 100 atoms): 26 to 33 s each on one H100."]}